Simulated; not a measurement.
{"molecule": "MoO2", "what": "The cross section and rate for the ionisation of molybdenum dioxide by electrons, with its polarisability, in the gas", "formula": "MoO2", "about": "Each species is calculated as one molecule in vacuum, in its lowest form found. Molecules are chosen to fill series, and some have never been made.", "series": ["The ions of MO2, in the gas", "The ions of MoX2 (X doubly bound), in the gas", "The ions of MoOₙ, in the gas", "The ions of MoO₂₋ₙSₙ, in the gas", "The ions of MoO2Hₙ, in the gas", "The ions of MoO2Meₙ, in the gas", "The ions of MoO2Fₙ, in the gas", "The ions of MoO2Clₙ, in the gas", "The ions of MoO2Brₙ, in the gas", "The ions of MoO2Iₙ, in the gas", "The ions of MoO2(NH2)ₙ, in the gas", "The ions of MoO2(NMe2)ₙ, in the gas", "The ions of MoO2(OH)ₙ, in the gas", "The ions of MoO2(OMe)ₙ, in the gas", "The ions of MoO2(acac)ₙ, in the gas", "The ions of MoO2(Me-amd)ₙ, in the gas"], "method": {"structure": "The lowest form found of the neutral, a triplet, from starts that the learned potential OrbMol-v2 proposed. It was relaxed in ωB97X-D3(BJ), in PySCF.", "cross_section": "The binary-encounter-Bethe (BEB) model of Kim and Rudd (Phys. Rev. A 50, 3954), a formula with no fitted constant, on the binding and kinetic energies of Hartree–Fock orbitals from PySCF 2.15.1. Those are in def2-TZVP. The level with the largest share (84%) of the orbital that ωB97X-D3(BJ)'s ion lacks is moved to ωB97M-V's vertical ionisation energy, as is any that lies above that, and the others keep Hartree–Fock's energies, which are often too deep. The rates depend strongly on those levels, so they're rougher than the peak. It's the total over all the ions that a collision gives, but leaves out excitation followed by autoionisation. Orbitals of like energies are listed together. Atoms beyond Ne have that basis uncontracted, and SBKJC core potentials, after Huo and Kim (Chem. Phys. Lett. 319, 576). Ionisation from those cores is left out.", "on_G₀W₀'s_levels": "The same sum, on ωB97X-D3(BJ)'s orbitals in that basis, with their binding energies from PySCF's G₀W₀ (density-fitted, by analytic continuation), and with no level moved. Each estimates a band of the photoelectron spectrum, without spin–orbit coupling, though beyond about 20 eV a real band often breaks up into satellites. Levels that DFT puts deeper than 40 eV only keep DFT's energies, and are marked so. A level's make-up is Löwdin's, in the free atoms' orbitals. Each spin has levels of its own, which only roughly stand for the ion's multiplets.", "dipole_and_polarisability": "ωB97M-V without its VV10 term, in PySCF, with all electrons in x2c-TZVPPall and diffuse functions. The polarisability is the electronic part alone, from the dipole in small static fields."}, "checks_against_measurements": ["On 1 measured peak cross section of a transition metal's compound, BEB on Hartree–Fock's levels is off by 0.30 Å² (2.0%), but that is too few to judge. BEB on G₀W₀'s levels is off by 9.7%.", "The rates, and the cross sections away from the peak, aren't checked.", "On 23 measured first photoelectron bands of transition metals' compounds (mostly closed shells), G₀W₀ is off by a mean of 0.25 eV (2.6%) and at most 0.7 eV, which passes the limit of 5% that was set beforehand. Their deeper levels aren't checked.", "On 16 measured polarisabilities (of hydrides, halides, three metallocenes and OsO4), ωB97M-V is off by a mean of 0.31 Å³ (3.6%), which passes the limit of 6% that was set beforehand, as do its trends. It had no case like this one, so this counts as unchecked."], "doubts": ["Some of these results are doubtful; see the notes after them."], "vertical_ionisation_energy_eV": {"ωB97M-V": 8.78, "PBE0-D3(BJ)": 8.85, "r²SCAN-D4": 8.77, "B2GP-PLYP-D3(BJ)": 9.39, "CCSD(T)": 8.55}, "Hartree–Fock_orbitals_[binding_eV,kinetic_eV,electrons]": [[10.0, 42.6, 1], [10.0, 52.6, 1, "moved to the ionisation energy"], [11.8, 60.1, 1], [12.9, 64.9, 1], [13.7, 56.3, 2], [13.7, 64.1, 1], [14.4, 51.4, 2], [14.6, 55.3, 1], [15.5, 62.7, 2], [16.0, 57.9, 2], [32.2, 82.5, 1], [33.1, 82.4, 2], [33.8, 82.7, 1], [50.2, 51.8, 1], [51.7, 50.3, 1], [53.4, 49.1, 1], [55.2, 49.7, 3], [83.3, 33.0, 1], [86.0, 32.7, 1], [559.6, 794.6, 4]], "BEB_cross_section_Å²": {"10 eV": 0.0788, "12 eV": 0.327, "15 eV": 0.914, "20 eV": 2.46, "30 eV": 4.59, "50 eV": 6.46, "70 eV": 7.08, "100 eV": 7.17, "200 eV": 6.09, "500 eV": 3.79, "1000 eV": 2.35}, "its_peak": {"eV": 89, "Å²": 7.2}, "BEB_rate_coefficient_for_Maxwellian_electrons_m³_per_s": {"kT = 2 eV": {"value": 1.8e-16, "with_the_methods'_highest_and_lowest_ionisation_energies": [1.5e-16, 2e-16]}, "kT = 3 eV": {"value": 1.4e-15, "with_the_methods'_highest_and_lowest_ionisation_energies": [1.3e-15, 1.5e-15]}, "kT = 5 eV": {"value": 8.9e-15, "with_the_methods'_highest_and_lowest_ionisation_energies": [8.4e-15, 9.1e-15]}, "kT = 10 eV": {"value": 4.7e-14, "with_the_methods'_highest_and_lowest_ionisation_energies": [4.5e-14, 4.7e-14]}}, "on_G₀W₀'s_levels": {"G₀W₀_levels_[binding_eV,kinetic_eV,electrons,make-up]": [[8.7, 54.7, 1, "56% Mo 4d, 36% O 2p"], [8.8, 40.3, 1, "47% Mo 4d, 27% Mo 5s"], [11.1, 65.8, 2, "98% O 2p"], [12.0, 56.6, 1, "81% O 2p"], [12.0, 64.6, 1, "80% O 2p"], [12.4, 62.4, 1, "66% O 2p, 28% Mo 4d"], [12.7, 55.1, 1, "59% O 2p, 39% Mo 4d"], [13.0, 54.5, 1, "66% O 2p, 33% Mo 4d"], [13.4, 54.2, 1, "63% O 2p, 36% Mo 4d"], [13.5, 62.8, 1, "63% O 2p, 28% Mo 4d"], [13.9, 60.0, 2, "64% O 2p, 29% Mo 4d"], [14.1, 57.4, 1, "62% O 2p, 32% Mo 4d"], [27.6, 84.6, 3, "83% O 2s"], [28.0, 82.9, 1, "82% O 2s"], [45.6, 51.1, 1, "99% Mo 4p", "DFT's"], [47.0, 50.1, 2, "98% Mo 4p", "DFT's"], [47.9, 49.4, 3, "93% Mo 4p", "DFT's"], [74.1, 33.0, 2, "97% Mo 4s", "DFT's"], [523.2, 793.9, 4, "100% O 1s", "DFT's"]], "BEB_cross_section_Å²": {"10 eV": 0.172, "12 eV": 0.518, "15 eV": 1.58, "20 eV": 3.45, "30 eV": 5.82, "50 eV": 7.85, "70 eV": 8.47, "100 eV": 8.48, "200 eV": 7.1, "500 eV": 4.37, "1000 eV": 2.7}, "its_peak": {"eV": 84, "Å²": 8.56}, "BEB_rate_coefficient_for_Maxwellian_electrons_m³_per_s": {"kT = 2 eV": 3e-16, "kT = 3 eV": 2.2e-15, "kT = 5 eV": 1.3e-14, "kT = 10 eV": 6.1e-14}, "agreement": "Its first level, at 8.71 eV, is 1% below ωB97M-V's vertical ionisation energy. Its peak is 19% above that on Hartree–Fock's levels, and its rate at kT = 3 eV is 55% above theirs."}, "in_ωB97M-V": {"dipole_moment_D": 4.8, "mean_polarisability_Å³": 7.73}, "atoms_in_ωB97X-D3(BJ)_Å": "Mo 0.000 0.000 0.000; O -1.573 -0.443 0.401; O 0.814 -1.054 -1.028", "notes_on_the_results": {"doubts": ["In the reference determinant of B2GP-PLYP-D3(BJ), MoO2⁺ at the neutral's structure is a mixture of spins (⟨S²⟩ is 1.34, against 0.75 for a pure doublet), which makes B2GP-PLYP-D3(BJ) less sure."]}, "run_times": ["ωB97X-D3(BJ) relaxations of a neutral species, with its vibrations, and its single points in four functionals and with spin–orbit coupling, and its ions at that structure, its Hartree–Fock orbitals and its dipole in small fields, in PySCF (3 atoms): 447 s on 4 vCPUs (AMD EPYC).", "ωB97X-D3(BJ) single points of a neutral and its cation, with the neutral's Hartree–Fock orbitals and G0W0 levels, in PySCF (3 atoms): 39 s on 4 vCPUs (Intel Xeon)."]}